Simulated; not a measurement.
{"formula": "NbMoBr6Cl4", "space_group": "P1", "property": "band gap", "method": {"name": "HSE06, without phonons or spin–orbit coupling", "program": "dft", "known_error": "In our one test on a magnet of a 4d or 5d metal HSE06's gap was about 2 eV wider than the measured one, and in 44 magnetic insulators of 3d metals it missed by 0.7 eV on average."}, "notes": ["The least direct gap is taken within one spin.", "HSE06's band edges were sought on its k-mesh, at points where the ground state's bands lie at or near their edges, and where its own levels pointed to a narrower gap. So a place that symmetry doesn't fix is usually taken from those bands, and is only rough.", "An atomic sphere holds only a third to three quarters of a 4d or 5d ion's spin.", "Coordinates of k are in the reciprocal axes of the conventional cell.", "The remaining notes are on the crystal's structure and ground state.", "r²SCAN+U+rVV10 can choose the wrong magnetic order, or give one to a crystal that really has none."], "caution": "The crystal's structure or ground state is in some doubt; see the notes after the results.", "values": {"band_gap_eV": 1.3, "gap_type": "indirect", "valence_top_at": "zone-boundary point k = (0.5, 0, 0)", "conduction_bottom_at": "Γ", "least_direct_gap_eV": 1.4, "least_direct_gap_at": "near k = (0.2, 0.12, 0.2)", "sizes_of_the_largest_moments_within_atomic_spheres_μB": {"Mo": 0.66}}, "structure": {"cell": {"a": 6.138, "b": 6.776, "c": 9.561, "alpha": 107.1, "beta": 91.34, "gamma": 114.22}, "sites": [["Nb", "1a", 0, 0, 0], ["Mo", "1a", 0.2038, 0.4227, 0.431], ["Br", "1a", 0.0178, 0.4037, 0.6521], ["Br", "1a", 0.1996, 0.0367, 0.7871], ["Br", "1a", 0.3731, 0.4046, 0.176], ["Br", "1a", 0.5576, 0.7825, 0.5559], ["Br", "1a", 0.6422, 0.6433, 0.8881], ["Br", "1a", 0.8364, 0.0267, 0.2648], ["Cl", "1a", 0.2198, 0.8339, 0.0781], ["Cl", "1a", 0.3848, 0.1975, 0.4554], ["Cl", "1a", 0.8167, 0.2311, 0.9788], ["Cl", "1a", 0.9906, 0.5893, 0.3562]], "relaxed_in": "r²SCAN+U+rVV10 (U = 2.7 eV on Mo)", "starting_structure": "a calculated one from the Open Quantum Materials Database"}, "ground_state": {"method": "r²SCAN+U+rVV10", "program": "dft", "energy_above_hull_meV_per_atom": 77, "band_gap_eV": 0.72, "magnetic_order": "ferromagnetic", "kind_of_order_is_decided_in_this_method": false}, "notes_on_the_results": {"notes": ["Both edges belong to the majority spin.", "The remaining notes are on the crystal's structure and ground state.", "The magnetic order is undecided, since the lowest states are too close to rank with confidence.", "The gap in r²SCAN+U+rVV10 may be too narrow, but a U on Mo or W can also open a gap in a crystal that is really a metal."]}, "run_times": {"this_property": ["HSE06 single point with band energies (12 atoms, 24 k-points, bands at 8 k-points, spin-polarised): 39 s on 16 vCPUs (AMD EPYC)."]}}